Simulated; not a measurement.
{"formula": "La3BeScS7", "space_group": "P6_3", "property": "band gap", "method": {"name": "HSE06, without phonons or spin–orbit coupling, but for the values that name the coupling", "program": "dft", "known_error": "In our tests on 150 semiconductors to which it gave 1 to 4 eV, HSE06 missed the measured gap by 0.3 eV on average, and was up to about 1 eV too narrow in ionic ones."}, "values": {"band_gap_eV": 1.96, "gap_type": "indirect, but nearly direct", "valence_top_at": "Γ", "conduction_bottom_at": "K", "least_direct_gap_eV": 1.98, "least_direct_gap_at": "Γ", "band_gap_with_spin_orbit_eV": 1.92}, "structure": {"cell": {"a": 10.244, "c": 6.107}, "sites": [["La", "6c", 0.1398, 0.3942, 0], ["Be", "2b", "1/3", "2/3", 0.4121], ["Sc", "2a", 0, 0, 0.2916], ["S", "2b", "1/3", "2/3", 0.7605], ["S", "6c", 0.082, 0.2292, 0.5438], ["S", "6c", 0.1141, 0.5938, 0.2819]], "relaxed_in": "r²SCAN", "starting_structure": "a calculated one from the Materials Project"}, "ground_state": {"method": "r²SCAN", "program": "dft", "energy_above_hull_meV_per_atom": 59, "band_gap_eV": 1.34, "magnetic_order": "none"}, "notes_on_the_results": {"notes": ["The gap with spin–orbit coupling is HSE06's, less the 0.04 eV that the coupling takes from the gap in r²SCAN on this structure."]}, "run_times": {"this_property": ["HSE06 single point with band energies (24 atoms, 45 k-points, bands at 2 k-points): 73 s on 32 vCPUs (Intel Xeon).", "r²SCAN+SOC single point with band energies (24 atoms, 36 k-points, with a search for the band edges over many further k-points): 1.8 min on 16 vCPUs (AMD EPYC).", "Together these used 67 vCPU-minutes.", "Of these, the runs added for a study of the band edges with spin–orbit coupling (methods run: r²SCAN+SOC) used 29 vCPU-minutes.", "A calculation may also rest on runs that weren't added for it."]}}